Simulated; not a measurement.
{"material": "Fe(110) on MoO₂(−101) (tugarinovite structure)", "family": "metal films on metallic oxides", "design": {"metal": "Fe(110)", "substrate": "MoO2(-101)"}, "interface": "Fe(110) on MoO₂(−101) (tugarinovite structure)", "metal_structure": "bcc", "model": "A clean film on a clean face, at 0 K. It is strained to a common cell with at least six of its atoms to a layer, and never to a smaller one or a multiple of that, even where the two lattices match, so it usually meets the face at many different sites. The work of adhesion is the work to part them, or twice the metal's surface energy if that is less. The contact angle follows from it by the Young–Dupré equation.", "method": "r²SCAN+rVV10 with PAW at 450 eV, in the DFT code. The learned potential PET-MAD searched for the face's reconstruction and the film's placing, and DFT relaxed the lowest that it found, with the ceramic's lower half held and the film's outer layers rigid. There is no dipole correction. Each material's crystal and surface energy, and an insulator's band edges, were calculated once beforehand, and aren't among this design's timed runs.", "check_against_measurements": {"summary": "No measurement of wetting was found for these crystals, so the values are unchecked. On insulating oxides and halides, the same method's changes were 0.73 J/m² off, against 0.84 for predicting none.", "properties": {}}, "known_limit": "There is no Hubbard U, and no spin unless the metal is a magnet, so the oxide's metal ions at the cut face may be poorly described.", "warnings": ["PET-MAD has no spin and distorts iron films, so this placing is little better than random. A defect left in the film can lower the work by about 0.25 J/m².", "The pair was screened for reactions by a potential with no spin, which can miss this metal's."], "caution": "Some of these results are doubtful; see the notes after them.", "work_of_adhesion_J_per_m2": 2.78, "work_to_part_J_per_m2": 2.78, "work_to_part_before_sides_relax_J_per_m2": 4.15, "work_to_part_by_PET_MAD_J_per_m2": 2.53, "given_back_as_sides_relax_J_per_m2": {"film": 0.12, "ceramic": 1.24}, "contact_angle_degrees": 91, "metal_surface_energy_J_per_m2": 2.84, "ceramic_surface_energy_mean_of_both_faces_J_per_m2": 2.04, "first_layer_above_highest_ceramic_atom_angstrom": 1.34, "first_layer_to_nearest_ceramic_atom": {"Fe–O": {"least_angstrom": 1.87, "mean_angstrom": 2.1, "film_atoms": 9, "film_atoms_near_the_least": 7, "near_means_within_angstrom": 0.35}, "Fe–Mo": {"least_angstrom": 2.59, "mean_angstrom": 2.89, "film_atoms": 9, "film_atoms_near_the_least": 5, "near_means_within_angstrom": 0.35}}, "in_the_top_angstrom_of_a_cell_of_the_bare_face": "2 O", "area_angstrom2": 54.1, "film_principal_strains": [0.0426, 0.0004], "angle_as_laid_between_film_shortest_in_plane_bond_and_face_shortest_repeat_degrees": 29.8, "k_mesh": [5, 3, 1], "crystals": ["MoO₂ is indexed in P21/c, with a = 5.522 Å, b = 4.864 Å, c = 5.625 Å, β = 120.2°, as DFT relaxed it. It started from the Materials Project's entry mp-559140, which PET-MAD relaxed first."], "structure_relaxed_by_PET_MAD": {"cell_angstrom": [[0.0, 4.864, 0.0], [-11.121, 0.0, 0.0], [0.0, 0.0, 27.421]], "elements": ["O", "O", "O", "O", "Mo", "Mo", "Mo", "Mo", "O", "O", "O", "O", "O", "O", "O", "O", "Mo", "Mo", "Mo", "Mo", "O", "O", "O", "O", "O", "O", "O", "O", "Mo", "Mo", "Mo", "Mo", "O", "O", "O", "O", "O", "O", "O", "O", "Mo", "Mo", "Mo", "Mo", "O", "O", "O", "O", "Fe", "Fe", "Fe", "Fe", "Fe", "Fe", "Fe", "Fe", "Fe", "Fe", "Fe", "Fe", "Fe", "Fe", "Fe", "Fe", "Fe", "Fe", "Fe", "Fe", "Fe", "Fe", "Fe", "Fe", "Fe", "Fe", "Fe", "Fe", "Fe", "Fe", "Fe", "Fe", "Fe", "Fe", "Fe", "Fe"], "positions_angstrom": [[-1.455, 0.187, 5.5], [-7.016, 0.187, 5.5], [-4.354, 4.06, 5.898], [-9.915, 4.06, 5.898], [-2.845, 4.842, 6.731], [-8.405, 4.842, 6.731], [-0.232, 4.774, 6.943], [-5.792, 4.774, 6.943], [-4.331, 1.032, 7.688], [-9.891, 1.032, 7.688], [-1.591, 1.063, 7.896], [-7.152, 1.063, 7.896], [-2.921, 3.517, 8.111], [-8.482, 3.517, 8.111], [-0.251, 3.385, 8.22], [-5.812, 3.385, 8.22], [-4.225, 2.433, 9.199], [-9.785, 2.433, 9.199], [-1.755, 2.453, 9.308], [-7.316, 2.453, 9.308], [-0.179, 1.479, 10.226], [-5.739, 1.479, 10.226], [-3.039, 1.378, 10.389], [-8.6, 1.378, 10.389], [-4.377, 3.81, 10.517], [-9.937, 3.81, 10.517], [-1.653, 3.898, 10.681], [-7.208, 3.891, 10.697], [-0.094, 0.058, 11.59], [-5.666, 0.036, 11.65], [-3.187, -0.039, 11.748], [-8.718, -0.02, 11.753], [-1.598, 0.977, 12.592], [-7.184, 0.985, 12.572], [-4.421, 1.149, 12.693], [-10.003, 1.101, 12.748], [-0.301, 3.551, 13.015], [-5.758, 3.516, 13.096], [-3.064, 3.433, 13.185], [-8.603, 3.461, 13.172], [-1.617, 2.34, 14.054], [-7.087, 2.494, 14.207], [-4.54, 2.377, 14.295], [-10.208, 2.518, 14.134], [-2.973, 1.024, 14.873], [-8.642, 1.503, 15.031], [-0.192, 1.102, 15.048], [-5.873, 0.967, 14.726], [-10.63, 4.743, 16.346], [-9.005, 3.034, 16.176], [-8.217, 5.255, 16.458], [-13.114, 4.495, 16.429], [-11.574, 2.61, 16.193], [-15.488, 4.044, 16.594], [-14.029, 7.17, 16.195], [-17.69, 3.612, 16.213], [-16.95, 6.097, 16.508], [-10.112, 6.68, 18.094], [-9.212, 4.259, 18.16], [-7.619, 2.358, 18.046], [-12.603, 6.22, 18.094], [-11.643, 3.813, 18.149], [-15.04, 5.702, 18.053], [-14.032, 3.36, 18.218], [-17.867, 4.852, 18.209], [-16.451, 2.864, 18.152], [-10.404, 5.043, 19.902], [-9.168, 2.881, 19.902], [-7.932, 5.583, 19.902], [-12.875, 4.502, 19.902], [-11.64, 2.341, 19.902], [-15.347, 3.962, 19.902], [-14.111, 6.664, 19.902], [-17.818, 3.422, 19.902], [-16.582, 6.124, 19.902], [-9.786, 6.394, 21.921], [-8.55, 4.232, 21.921], [-7.315, 2.071, 21.921], [-12.257, 5.854, 21.921], [-11.022, 3.692, 21.921], [-14.729, 5.313, 21.921], [-13.493, 3.151, 21.921], [-17.2, 4.773, 21.921], [-15.964, 2.611, 21.921]]}, "structure_relaxed_by_DFT": {"cell_angstrom": [[0.0, 4.864, 0.0], [-11.121, 0.0, 0.0], [0.0, 0.0, 27.421]], "elements": ["O", "O", "O", "O", "Mo", "Mo", "Mo", "Mo", "O", "O", "O", "O", "O", "O", "O", "O", "Mo", "Mo", "Mo", "Mo", "O", "O", "O", "O", "O", "O", "O", "O", "Mo", "Mo", "Mo", "Mo", "O", "O", "O", "O", "O", "O", "O", "O", "Mo", "Mo", "Mo", "Mo", "O", "O", "O", "O", "Fe", "Fe", "Fe", "Fe", "Fe", "Fe", "Fe", "Fe", "Fe", "Fe", "Fe", "Fe", "Fe", "Fe", "Fe", "Fe", "Fe", "Fe", "Fe", "Fe", "Fe", "Fe", "Fe", "Fe", "Fe", "Fe", "Fe", "Fe", "Fe", "Fe", "Fe", "Fe", "Fe", "Fe", "Fe", "Fe"], "positions_angstrom": [[-1.455, 0.187, 5.5], [-7.016, 0.187, 5.5], [-4.354, 4.06, 5.898], [-9.915, 4.06, 5.898], [-2.845, 4.842, 6.731], [-8.405, 4.842, 6.731], [-0.232, 4.774, 6.943], [-5.792, 4.774, 6.943], [-4.331, 1.032, 7.688], [-9.891, 1.032, 7.688], [-1.591, 1.063, 7.896], [-7.152, 1.063, 7.896], [-2.921, 3.517, 8.111], [-8.482, 3.517, 8.111], [-0.251, 3.385, 8.22], [-5.812, 3.385, 8.22], [-4.225, 2.433, 9.199], [-9.785, 2.433, 9.199], [-1.755, 2.453, 9.308], [-7.316, 2.453, 9.308], [-0.179, 1.479, 10.226], [-5.739, 1.479, 10.226], [-3.039, 1.378, 10.389], [-8.6, 1.378, 10.389], [-4.377, 3.81, 10.517], [-9.937, 3.81, 10.517], [-1.666, 3.899, 10.685], [-7.231, 3.889, 10.708], [-0.105, 0.056, 11.584], [-5.672, 0.034, 11.614], [-3.187, -0.037, 11.742], [-8.748, -0.021, 11.754], [-1.616, 0.996, 12.596], [-7.192, 1.01, 12.616], [-4.445, 1.14, 12.686], [-10.028, 1.128, 12.747], [-0.327, 3.572, 12.995], [-5.816, 3.547, 13.072], [-3.091, 3.447, 13.182], [-8.665, 3.487, 13.191], [-1.592, 2.364, 14.002], [-7.086, 2.392, 14.049], [-4.634, 2.372, 14.2], [-10.27, 2.502, 14.11], [-3.037, 1.145, 14.907], [-8.702, 1.548, 15.006], [-0.329, 1.111, 15.088], [-5.897, 0.914, 14.943], [-10.185, 5.119, 16.375], [-8.908, 3.053, 16.397], [-7.745, 5.734, 16.531], [-12.703, 4.769, 16.321], [-11.494, 2.599, 16.459], [-15.169, 4.345, 16.318], [-14.013, 7.109, 16.441], [-17.595, 3.721, 16.428], [-16.49, 6.526, 16.574], [-9.656, 6.64, 18.393], [-8.423, 4.482, 18.423], [-7.171, 2.362, 18.44], [-12.14, 6.128, 18.405], [-10.876, 3.96, 18.4], [-14.596, 5.638, 18.387], [-13.337, 3.486, 18.402], [-17.064, 5.065, 18.425], [-15.795, 2.963, 18.439], [-10.279, 5.344, 20.398], [-9.044, 3.182, 20.398], [-7.808, 5.884, 20.398], [-12.751, 4.804, 20.398], [-11.515, 2.642, 20.398], [-15.222, 4.263, 20.398], [-13.986, 6.965, 20.398], [-17.694, 3.723, 20.398], [-16.458, 6.425, 20.398], [-9.661, 6.695, 22.416], [-8.426, 4.533, 22.416], [-7.19, 2.372, 22.416], [-12.133, 6.155, 22.416], [-10.897, 3.993, 22.416], [-14.604, 5.614, 22.416], [-13.368, 3.453, 22.416], [-17.076, 5.074, 22.416], [-15.84, 2.912, 22.416]]}, "notes_on_the_results": {"warnings": ["Some of the ceramic's atoms have moments in the joined cell, so its bare slab was relaxed with spin too, from those moments. That lowered it by 0.03 J/m², with moments that ended at up to 0.36 μB. The work to part allows for this, though only roughly, since the two cells' moments needn't be arranged alike. The ceramic's surface energy doesn't."]}, "run_times": ["search of a film's placings with PET-MAD (84 atoms): 63 s on 16 vCPUs (Intel Xeon).", "r²SCAN+rVV10 relaxation of a slab, 8 runs (36 to 84 atoms): 55 to 4,979 s each on 16 vCPUs (AMD EPYC).", "r²SCAN+rVV10 relaxation of a slab (48 atoms): 6,022 s on 16 vCPUs (AMD EPYC)."]}